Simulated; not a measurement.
{"formula": "SrYScTe4", "space_group": "P2/m", "property": "refractive index and optical absorption", "method": {"name": "r²SCAN+rVV10 by independent particles, moved to HSE06's gap, without excitons, local fields, phonons or spin–orbit coupling", "program": "dft", "known_error": "In our tests on 54 crystals with direct gaps over 1.2 eV, it missed the refractive index measured below the gap by 3% on average, while Abbe numbers were about a quarter too high, and absorption near the edge was often only half the measured."}, "notes": ["If p, d or f levels of Te form a band edge, spin–orbit coupling mixes them, which can brighten a weak or forbidden transition, though not one that parity forbids, and can shrink the spread between polarisations.", "The onsets share the error of HSE06's gap. In our tests on 150 semiconductors to which it gave 1 to 4 eV, HSE06 missed the measured gap by 0.3 eV on average, and was up to about 1 eV too narrow in ionic ones.", "The remaining notes are on the crystal's structure and ground state.", "Without spin–orbit coupling, a narrow gap in r²SCAN+rVV10 of a compound of Sb, Te, Hg or Tl can be too wide as well as too narrow.", "With spin–orbit coupling a gap in r²SCAN+rVV10 is usually too narrow, so it needn't be nearer the real one than the gap without."], "caution": "Some of these results are doubtful; see the notes after them.", "values": {"refractive_index_at_long_wavelengths": 2.79, "electronic_permittivity": 7.8, "refractive_index_at_589_nm": 3.61, "refractive_index_at_589_nm_by_polarisation": {"nearly perpendicular to the ab plane": 3.03, "along b": 3.55, "at 7° from a": 4.15}, "birefringence_at_long_wavelengths": 0.27, "birefringence_at_589_nm": 1.117, "abbe_number": null, "onset_of_direct_absorption_at_1_per_μm_eV": 1.99, "onset_above_band_gap_eV": 0.98, "onset_of_direct_absorption_at_10_per_μm_eV": 2.27, "direct_absorption_at_589_nm_per_μm": 4.0, "efficiency_of_an_ideal_solar_cell_0.5_μm_thick_by_direct_absorption_percent": 12.0}, "structure": {"cell": {"a": 7.324, "b": 4.351, "c": 7.895, "beta": 107.87}, "sites": [["Sr", "1a", 0, 0, 0], ["Y", "1f", 0, 0.5, 0.5], ["Sc", "1g", 0.5, 0, 0.5], ["Te", "2m", 0.2576, 0, 0.729], ["Te", "2n", 0.2764, 0.5, 0.2731]], "relaxed_in": "r²SCAN+rVV10", "starting_structure": "a calculated one, made by putting other elements into a structure from the Materials Project or the Crystallography Open Database and relaxing it with the learned potential PET-OMat"}, "ground_state": {"method": "r²SCAN+rVV10", "program": "dft", "energy_above_hull_meV_per_atom": 36, "magnetic_order": "none"}, "notes_on_the_results": {"notes": ["Every transition is moved up by 0.40 eV, which makes the least direct gap 1.02 eV, as in HSE06. That is also its band gap.", "The transition across r²SCAN+rVV10's least direct gap, at Γ, is weak: its Kane energy 2|p|²/m is 0.02 eV, as a mean over polarisations. The first transition at that point whose mean Kane energy is 1 eV or more lies 1.01 eV higher.", "Direct absorption that is under 1 per μm, but can still matter in a thick piece, begins at the least direct gap of 1.02 eV.", "Some polarisation reaches 1 per μm at 1.94 eV, and at 2.35 eV all of them do, a spread of 0.41 eV. The first polarisation lies along b and the last nearly perpendicular to the ab plane, 90° apart.", "Up to 8 eV, the mean ε₂, smoothed, has peaks of 9.7 at 2.6 eV and 9.1 at 5.6 eV.", "Light of 589 nm lies above the direct gap, so the index there is the real part of a complex one, which we haven't tested and which can change fast with the wavelength. The mean index rises by 0.3303 from 656 to 486 nm, for an Abbe number of 7.9, which doesn't count, since the crystal absorbs at or near those wavelengths.", "Sunlight (AM1.5G) offers 47.3 mA/cm² above the band gap of 1.02 eV, of which a film 500 nm thick on a mirror, with no reflection at its front, absorbs 18.6. With only the radiative loss of a perfect absorber with that gap, a film's efficiency would be 12.0%.", "Spin–orbit coupling, which is left out, narrows the least direct gap by 0.29 eV, and may move the onsets by as much. The absorption at 589 nm could then be much stronger."]}, "run_times": {"this_property": ["HSE06 single point with band energies (7 atoms, 72 k-points, bands at 2 k-points): 16 s on 16 vCPUs (AMD EPYC).", "r²SCAN+rVV10 single point with independent-particle optics, 2 runs (7 atoms, 140 k-points): 41 s (1 k-point for the optics, 28 empty bands) and 8.9 min (57 empty bands) on 4 vCPUs (AMD EPYC).", "Together these used 43 vCPU-minutes."]}}